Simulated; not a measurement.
{"formula": "LaCuSnSe3", "space_group": "Cmcm", "property": "Bader charges", "method": {"name": "r²SCAN+rVV10, with Bader's analysis of the density", "program": "our DFT code", "known_error": "In our tests on over 100 crystals, our DFT code's and VASP's mean charges of an element differed by 0.01 e in the median, and by about 0.3 e at most, in perchlorates, where our DFT code's match a calculation with all the electrons."}, "notes": ["A Bader charge is not an oxidation state: in a salt it's usually smaller, and in an alloy it also counts how the atoms share the space.", "Our own script averages the atoms' charges, and gives any maximum of the density on a bond between two like atoms of a non-metal or metalloid to those atoms.", "The values leave out spin–orbit coupling.", "The remaining notes are on the crystal's structure and ground state.", "r²SCAN+rVV10 puts Cu's and Ag's filled d levels too high, so such a compound's gap is typically 0.6 to 1.1 eV too narrow, and can close."], "values": {"mean_charges_e": {"La": 1.78, "Cu": 0.28, "Sn": 1.02, "Se": -1.03}, "mean_basin_volumes_Å3": {"La": 21.4, "Cu": 14.7, "Sn": 24.1, "Se": 30.6}}, "structure": {"cell": {"a": 4.105, "b": 13.29, "c": 11.143}, "sites": [["La", "4a", 0, 0, 0], ["Cu", "4c", 0, 0.4698, 0.25], ["Sn", "4c", 0, 0.7618, 0.25], ["Se", "4c", 0, 0.0801, 0.25], ["Se", "8f", 0, 0.3519, 0.0815]], "relaxed_in": "r²SCAN+rVV10", "starting_structure": "a calculated one from the Open Quantum Materials Database"}, "ground_state": {"method": "r²SCAN+rVV10", "program": "our DFT code", "energy_above_hull_meV_per_atom": 103, "magnetic_order": "none"}, "run_times": {"this_property": ["Our DFT code, r²SCAN+rVV10 single point with Bader charges (12 atoms, 144 k-points): 57 s on 4 vCPUs (Intel Xeon)."]}}